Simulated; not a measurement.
{"formula": "ZnRh3O6", "space_group": "Cmmm", "property": "electric field gradients and quadrupole couplings", "method": {"name": "r²SCAN", "program": "dft", "known_error": "In our tests on 74 crystals, none a known magnet or with a U, 83 quadrupole couplings lay typically 10% from the measured ones, but small ones can be far off, and in four salts with nearly degenerate d orbitals Fe's Mössbauer splittings were mostly 1.6 to 3 times too large."}, "notes": ["The gradients are for atoms at rest. Vzz is the tensor's principal value of largest size. A coupling is the size of eQVzz/h, for the isotope's tabulated quadrupole moment Q (Stone, IAEA, INDC(NDS)-0833, 2021). A site's number counts its element's sites in the structure's order.", "The gradients are those of the magnetic state, whose order, uneven filling of the orbitals or slight distortion can give a site a gradient or an asymmetry that the structure's symmetry forbids. Where it makes a site's atoms differ, the largest is given. An NQR line leaves out the hyperfine field of that order, which would split it.", "The remaining notes are on the crystal's structure and ground state.", "Without a U, r²SCAN can turn an insulating oxide or halide with moments into a metal.", "r²SCAN can give a metal moments that are too large, or that the real one lacks, and can choose the wrong order."], "caution": "The crystal's structure or ground state is in some doubt; see the notes after the results.", "values": {"sites": {"Zn": {"Vzz_1e21_V_per_m2": 12.0, "asymmetry": 0.05, "Vzz_axis": "along a", "isotope": "67Zn", "quadrupole_coupling_size_MHz": 35.4, "highest_NQR_line_MHz": 10.6}, "Rh1": {"Vzz_1e21_V_per_m2": 2.05, "asymmetry": 0.36}, "Rh2": {"Vzz_1e21_V_per_m2": 8.03, "asymmetry": 0.3}, "O1": {"Vzz_1e21_V_per_m2": -6.22, "asymmetry": 0.62, "isotope": "17O", "quadrupole_coupling_size_MHz": 3.85, "highest_NQR_line_MHz": 1.09}, "O2": {"Vzz_1e21_V_per_m2": -5.57, "asymmetry": 0.18, "isotope": "17O", "quadrupole_coupling_size_MHz": 3.45, "highest_NQR_line_MHz": 1.03}}}, "structure": {"cell": {"a": 7.162, "b": 9.987, "c": 3.055}, "sites": [["Zn", "2a", 0, 0, 0], ["Rh", "2b", 0.5, 0, 0], ["Rh", "4f", 0.25, 0.25, 0.5], ["O", "4j", 0, 0.1445, 0.5], ["O", "8p", 0.1862, 0.3647, 0]], "relaxed_in": "r²SCAN", "starting_structure": "a calculated one from the Alexandria database"}, "ground_state": {"method": "r²SCAN", "program": "dft", "energy_above_hull_meV_per_atom": 100, "magnetic_order": "ferromagnetic", "kind_of_order_is_decided_in_this_method": false}, "notes_on_the_results": {"notes": ["At Rh1, Rh2, O1 and O2, a coarser mesh of k-points may change the gradient by up to a quarter, or by 0.04 × 10²¹ V/m² where it is small.", "The remaining notes are on the crystal's structure and ground state.", "The magnetic order is undecided, since the lowest states are too close to rank with confidence."]}, "run_times": {"this_property": ["r²SCAN single point with electric field gradients, 2 runs (10 atoms, spin-polarised): 84 s (1,782 k-points) and 19 min (3,648 k-points) on 16 vCPUs (Intel Xeon)."]}}